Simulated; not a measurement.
{"formula": "CaScMg2", "space_group": "P4/mmm", "property": "optical response and colour of a metal", "method": {"name": "r²SCAN", "program": "dft", "known_error": "In our tests on 21 metals, its reflectance near 633 nm missed the measured one by 4 percentage points in the median, but by 19 to 28 in copper, TiN and AuAl₂, and in an earlier test by 38 in VN."}, "notes": ["The spectrum is that of independent particles, without local fields or spin–orbit coupling. The free electrons' damping isn't calculated, but taken as 0.1 eV. The transitions between bands are smeared by 0.1 eV, and their lifetimes, which would smooth peaks and dips, are left out.", "A reflectance is a flat surface's at normal incidence, and the colour is that of its mirror reflection in daylight. They and ε are means over polarisations. The film is free-standing and has that mean ε, and the sunlight is AM1.5G. The sphere is far smaller than the wavelength, and a value for a range is a mean over photon energy. The dip is the lowest clear local minimum from 390 to 750 nm, and its place is only rough.", "These are the figures of the magnetic order that is given, and can change much with that order. The plasma energy and colour can be far off if the moments are false.", "The lowest plasmon is taken as the first energy at which ε₁ rises through zero with an ε₂ under 2, or under 5 if that zero is sharp. The strongest peak of energy loss can lie far higher. Over 8 eV ε₁ often grazes zero, so the plasmon can be many eV wide, and another zero could have counted. Its energy hasn't been tested against measurement."], "caution": "The crystal's structure or ground state is in some doubt; see the notes after the results.", "values": {"unscreened_plasma_energy_of_free_electrons_eV": 4.34, "least_unscreened_plasma_energy_over_polarisations_eV": 3.75, "polarisation_of_plasmon_and_onset": "across c", "lowest_plasmon_eV": 10.67, "interband_onset_eV": null, "reflectance_percent": {"450 nm": 54, "550 nm": 53, "633 nm": 50, "650 nm": 50}, "permittivity_at_633_nm": {"ε1": -2.5, "ε2": 12}, "dip_in_reflectance": {"wavelength_nm": 650, "reflectance_percent": 50}, "interband_ε2": {"0.5 eV": 55, "0.75 eV": 37, "1 eV": 20, "1.25 eV": 17, "1.5 eV": 12, "2 eV": 12, "3 eV": 7.3, "5 eV": 3.9}, "plasmonic_quality_−ε1/ε2_at_633_nm": 0.2, "colour_CIELAB": {"L*": 78, "a*": -3, "b*": -1, "C*": 3}, "sunlight_absorbed_by_an_opaque_piece_percent": 39, "daylight_through_a_10_nm_film_percent": 34, "width_of_hyperbolic_range_eV": 0.0, "absorption_of_a_small_sphere_in_water_um2_per_um3": {"400 to 700 nm": 27, "700 to 1350 nm": 8.6}, "mean_interband_ε2_from_800_to_2500_nm": 27}, "structure": {"cell": {"a": 3.749, "c": 7.68}, "sites": [["Ca", "1a", 0, 0, 0], ["Sc", "1b", 0, 0, 0.5], ["Mg", "2h", 0.5, 0.5, 0.2816]], "relaxed_in": "r²SCAN", "starting_structure": "a calculated one from the Alexandria database"}, "ground_state": {"method": "r²SCAN", "program": "dft", "energy_above_hull_meV_per_atom": 59, "magnetic_order": "ferromagnetic", "kind_of_order_is_decided_in_this_method": false}, "notes_on_the_results": {"notes": ["The free electrons' plasma energy is 4.34 eV (4.6 across c and 3.7 along c). The plasmon is given for light polarised across c, where the crystal conducts best. With the transitions between bands, the lowest plasmon lies at 10.67 eV, where that polarisation's ε₁ rises through zero and ε₂, with the free electrons' part, is 0.15.", "Up to 8 eV, the mean ε₂ of the transitions between bands has a local peak of 56 at 0.5 eV. For light polarised across c, the ε₂ of the transitions between bands is already over 1 at 0.3 eV, the lowest energy that is looked at, so no onset is given. A clear window, in which it stays under 1 just above the plasmon, is looked for only where the plasmon lies under 5 eV.", "At 633 nm, depending on the polarisation, it reflects 51% across c and 48% along c, a contrast of 2 points by the unrounded values.", "The absorption of a small sphere of it in water has no strong, clear peak between 0.5 and 5 eV, but rises to 122 μm² per μm³ by 5 eV. The sphere's plasmon needs ε₁ near −3.5 and a small ε₂.", "From 4.84 eV to 5.04 eV, ε₁ is negative for one polarisation and positive for another, and that is the widest of several such stretches. But to count as hyperbolic it has to be larger in size than ε₂ in both, and no such range is 0.05 eV wide. Within that stretch it comes nearest at 4.96 eV, where ε is −3.2 + 3.7i across c and 0.27 + 4.4i along c.", "The remaining notes are on the crystal's structure and ground state.", "The magnetic order is undecided, since the lowest states are too close to rank with confidence. DFT often gives a metal weak moments that the real one lacks, so this one's may not be real."]}, "run_times": {"this_property": ["r²SCAN single point with independent-particle optics (4 atoms, 1,944 k-points, 64 bands, k·p interpolation between the k-points, spin-polarised): 2.1 min on 4 vCPUs (AMD EPYC)."]}}